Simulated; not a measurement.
{"formula": "NiPt", "space_group": "P-6m2", "property": "plasma frequency and Fermi velocity", "method": {"name": "r²SCAN", "program": "The DFT code and BoltzTraP2 26.3.1", "known_error": "In our tests on 28 metals, its plasma frequencies missed the measured ones by 13% in the median and were mostly too high, most of all in the magnets Fe and FeSn, at 1.7 and 2.6 times the measured."}, "notes": ["BoltzTraP2 interpolated the bands from 1368 irreducible k-points. The sums over the Fermi surface are at 300 K, without spin–orbit coupling. The plasma frequency is Drude's, unscreened. All electrons are taken to have one mean free path λ, which isn't calculated. Correlations that make electrons heavier are left out.", "These are the figures of the magnetic order that is given, and can change much with that order.", "The remaining notes are on the crystal's structure and ground state.", "r²SCAN can give a metal moments that are too large, or that the real one lacks, and can choose the wrong order."], "caution": "The crystal's structure or ground state is in some doubt; see the notes after the results.", "values": {"plasma_frequency_eV": 6.24, "rms_fermi_velocity_1e5_m_per_s": 4.12, "resistivity_times_mean_free_path_1e-16_ohm_m2": 7.26, "lowest_plasma_frequency_eV": 4.93, "highest_plasma_frequency_eV": 6.79, "resistivity_times_mean_free_path_along_best_axis_1e-16_ohm_m2": 6.9, "resistivity_times_mean_free_path_along_worst_axis_1e-16_ohm_m2": 8.12, "spin_polarisation_of_current_percent": 33}, "structure": {"cell": {"a": 2.72, "c": 4.159}, "sites": [["Ni", "1a", 0, 0, 0], ["Pt", "1d", "1/3", "2/3", 0.5]], "relaxed_in": "r²SCAN", "starting_structure": "a calculated one from the Open Quantum Materials Database"}, "ground_state": {"method": "r²SCAN", "program": "dft", "energy_above_hull_meV_per_atom": 103, "magnetic_order": "ferromagnetic"}, "notes_on_the_results": {"notes": ["The plasma frequency is 6.79 eV in the ab plane and 4.93 along c, with a root mean square of 6.24.", "The resistivity times λ is 6.90 × 10⁻¹⁶ Ω m² in the ab plane and 8.12 along c, with a harmonic mean of 7.26.", "The mean plasma frequency is 5.09 eV for the majority spin and 3.60 eV for the minority spin, which add in squares. In these sums the two spins have 0.18 and 0.99 states per eV and atom, with root-mean-square velocities of 8.59 and 2.59 × 10⁵ m/s. With one relaxation time, the current's spin polarisation is 33%, in favour of the majority spin.", "The remaining notes are on the crystal's structure and ground state.", "The crystal lies 103 meV per atom above another structure of this formula, one from the Materials Project in space group P4/mmm."]}, "run_times": {"this_property": ["r²SCAN single point with band energies, 5 runs (2 atoms, 9,216 k-points, spin-polarised): from 37 s to 60 s (both of those: bands at 320 k-points) on 4 vCPUs (Intel Xeon), summing to 4.2 min.", "BoltzTraP2, band interpolation and Boltzmann transport, 3 runs (2 atoms, 9 bands): from 21 s (198 irreducible k-points) to 25 s (1,368 irreducible k-points) on 4 vCPUs (AMD EPYC), summing to 67 s.", "Together these used 21 vCPU-minutes."]}}